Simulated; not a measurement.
{"material": "amorphous Si₅₁Mg₂₂Y₁₆Sc₁₁ oxide", "family": "silicate, aluminate and oxynitride glasses", "design": {"Al": 0, "Mg": 22, "Sr": 0, "La": 0, "Y": 16, "Sc": 11, "Ta": 0, "Ti": 0, "nitrogen": 0}, "nominal_atomic_percent": {"Si": 19.28, "Mg": 8.32, "Y": 6.05, "Sc": 4.16, "O": 62.19}, "method": "A learned potential (a NEP fitted to r²SCAN) cooled 16 melts of about 399 atoms from 3852 K at 7 K/ps in LAMMPS. Anions were kept from pairing in the melts, and any percentage of N in the name is of the anions. The densities and neighbours are the potential's, at 300 K, over the 16 that stayed amorphous. The mean coordination counts the anions around a cation, which lie within 2.7 Å of Mg, 2.75 Å of Sc, 2.1 Å of Si and 3 Å of Y. The neighbours are counted in the same way. The rest are means over small cells, which the potential quenched faster. r²SCAN in the DFT code relaxed the atoms without spin, in a cell whose volume the potential had set, and HSE06 was run on the result. A gap lies between a cell's highest filled and lowest empty levels at Γ, so tail and defect states count. The formation energy is from the elements' crystals and O₂ and N₂ molecules, with no correction. The quench is many orders of magnitude faster than any real melt's, and the glass has no hydrogen or pores, so a deposited film may be denser or lighter. This composition may crystallise or unmix when it is really melted.", "check_against_measurements": {"summary": "This method's density was compared with 56 measurements on bulk silicate, aluminate and oxynitride glasses, of which 23 were new after the potential's last refit. It was 4% low on average and 11% low at worst, in the only glass with Ta, and a change between two glasses was off by 3.7% (root mean square). Only one glass had Ti, and every one with nitrogen also had Mg, Sr, Sc, Y or La. The number density is the same quantity over the known mean mass, so it has the same errors. No deposited film was compared, and nor was any gap, formation energy or coordination number.", "properties": {"density": {"bar": "met", "least_change_taken_as_resolved": "8%"}, "number density": {"bar": "met", "least_change_taken_as_resolved": "8%"}}}, "density_g_per_cm3": {"mean": 3.136, "standard_error": 0.011}, "atoms_per_nm3": {"mean": 76.66, "standard_error": 0.27}, "mean_coordination": {"mean": 4.796, "standard_error": 0.009}, "formation_energy_ev_per_atom": {"mean": -3.147, "standard_error": 0.005}, "r2scan_gap_ev": {"mean": 4.595, "standard_error": 0.119}, "hse06_gap_ev": {"mean": 5.689, "standard_error": 0.111}, "each_glass_density_g_per_cm3": [3.076, 3.175, 3.102, 3.102, 3.167, 3.132, 3.13, 3.123, 3.218, 3.128, 3.19, 3.193, 3.172, 3.108, 3.079, 3.084], "neighbours": {"Mg": {"O": {"number": 4.833, "distance_angstrom": 2.088}}, "Sc": {"O": {"number": 5.77, "distance_angstrom": 2.162}}, "Si": {"O": {"number": 4.002, "distance_angstrom": 1.635}}, "Y": {"O": {"number": 6.61, "distance_angstrom": 2.371}}}, "small_cells": {"asked": 6, "relaxed": 6, "with_hse06": 6, "whose_relaxation_ended_early": 0, "with_crystalline_order": 0}, "run_times": ["a learned potential's quench at 7 K/ps in LAMMPS, 4 melts to a run, 4 runs (397 to 402 atoms): 4,968 to 5,038 s each on 4 vCPUs (AMD EPYC).", "a learned potential's quench of 6 small cells in LAMMPS (79 atoms): 217 s on 4 vCPUs (AMD EPYC).", "r²SCAN relaxation, 6 runs (77 to 82 atoms): 28 to 127 s each on 16 vCPUs (AMD EPYC, Intel Xeon).", "r²SCAN single point, 6 runs (77 to 82 atoms): 6 to 12 s each on 16 vCPUs (AMD EPYC).", "HSE06 single point, 6 runs (77 to 82 atoms): 13 to 25 s each on 16 vCPUs (AMD EPYC)."]}